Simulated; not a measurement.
{"formula": "LaMnCrO6", "space_group": "P-31c", "property": "band gap and magnetic moments under pressure", "method": {"name": "r²SCAN+U (U = 1.7 eV on Mn and 1 eV on Cr), from cells of slightly less and more volume with the shape and atoms relaxed, at 0 K", "program": "dft", "known_error": "In our tests of r²SCAN on nine mostly stiff crystals without moments, the gap's dE/d ln V was on average 1.0 eV from the measured one and its dE/dP 7 meV per GPa, though a soft crystal's error per GPa can be many times that, and those tests say nothing of a magnet's slopes."}, "notes": ["The remaining notes are on the crystal's structure and ground state.", "In our tests on oxides, the gap in r²SCAN with a U missed measured ones by 0.5 eV on average, and was about as often too wide as too narrow.", "r²SCAN+U can choose the wrong magnetic order, or give one to a crystal that really has none."], "caution": "Some of these results are doubtful; see the notes after them.", "values": {"gap_slope_with_pressure_meV_per_GPa": -2.1, "gap_slope_with_log_volume_eV": 0.31, "least_direct_gap_slope_with_log_volume_eV": -0.79, "log_moment_slope_with_log_volume": 0.54, "hydrostatic_bulk_modulus_GPa": 150}, "structure": {"cell": {"a": 4.962, "c": 10.302}, "sites": [["La", "2b", 0, 0, 0], ["Mn", "2c", "1/3", "2/3", 0.25], ["Cr", "2d", "2/3", "1/3", 0.25], ["O", "12i", 0.0031, 0.3865, 0.6477]], "relaxed_in": "r²SCAN+U (U = 1.7 eV on Mn and 1 eV on Cr)", "starting_structure": "a calculated one from the Open Quantum Materials Database"}, "ground_state": {"method": "r²SCAN+U", "program": "dft", "energy_above_hull_meV_per_atom": 67, "band_gap_eV": 0.61, "magnetic_order": "ferromagnetic"}, "notes_on_the_results": {"notes": ["With 2% less and more volume (steps of 0.02 in ln V), and the shape and atoms relaxed, in the same magnetic order, the pressure changes by +3.13 and −2.89 GPa, which is a bulk modulus of 150 GPa. Each 1% of volume changes a by 0.24% and c by 0.53%.", "The r²SCAN+U gap changes by −7 meV when squeezed and by +5 meV when stretched, so dE/d ln V is 0.31 eV and dE/dP is −2.1 meV per GPa.", "The least direct gap changes by +16 meV when squeezed and by −15 meV when stretched, so its dE/d ln V is −0.79 eV and its dE/dP is 5.2 meV per GPa.", "The integral of the spin density's size, which is 0.54 μB per atom, changes by −1.03% when squeezed and by +1.12% when stretched, so d ln m/d ln V is 0.54. The net moment doesn't change.", "A slope of under 1 eV in the volume is within the method's error, so even its sign is unsure."]}, "run_times": {"this_property": ["r²SCAN+U relaxation in a fixed cell, 5 runs (18 atoms, 256 k-points, spin-polarised): from 17 s (2 steps) to 26 s (4 steps) on 16 vCPUs (AMD EPYC), summing to 1.8 min.", "r²SCAN+U single point with band energies, 3 runs (18 atoms, 256 k-points, bands at 31 k-points, spin-polarised): 14 to 15 s each on 16 vCPUs (AMD EPYC), summing to 44 s.", "Together these used 40 vCPU-minutes."]}}